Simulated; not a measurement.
{"material": "amorphous SiO₂/largely crystalline HfO₂ with an oxide layer of 75% Pb and 25% Sr", "family": "dipole layers between amorphous silica and largely crystalline hafnia", "design": {"dopant": "Pb", "codopant": "Sr", "share": 25}, "added_cations_1e14_per_cm2": {"Pb": 5.44, "Sr": 1.81}, "method": "Learned potentials made this structure. NEP89 quenched the two films, and PET-MAD relaxed them, and then, with every mass set to 25 u, melted the middle of the stack at 5000 K, held it at 3200 K for 4.5 ps, cooled it to 1400 K in 9 ps and then to 100 K, and relaxed it. r²SCAN at 500 eV (PAW, Γ point, dipole correction) then relaxed it for up to 12 steps, towards 0.12 eV/Å. Atoms tagged 0 stayed where the potentials put them, and those tagged 2 moved as one body. The undoped stacks' and crystalline oxides' values were calculated beforehand in the DFT code, with the same PAW files. A threshold shift is the vacuum step of a blank, which is the same stack with a layer of HfO₂, less this stack's.", "check_against_measurements": "This method missed its check: for six elements, differences between mean shifts were 0.32 V off, where 0.25 was allowed and predicting no change gives 0.44. That supports a large change's direction, and not its size. The other quantities are unchecked. No measured shift was compared for Pb. Measured with Sr alone, in other stacks: the most negative of five caps of unknown dose (Kirsch et al., Applied Physics Letters, 2008), whose shifts were 0.25 to 0.6 V in size (Sivasubramani et al., VLSI Symposium 2007).", "limits": "There is no silicon channel, gate metal or fixed charge, and the layer was put at the interface by hand. The potentials have no explicit long-range electrostatics. PET-MAD's energies favour large dipoles more than r²SCAN's do, so it probably exaggerates differences between layers. The slab's free faces can set its gap. The melt's height is fixed by an assumed volume for each oxide, which the added thickness mostly repeats.", "note": "This is one small glass. Its step scatters from glass to glass by 0.6 to 1.2 V, depending on the layer, so only the mean of many is a prediction. A state's shares are as the DFT code divides it among the atoms, and another division would give other shares.", "zero_of_the_shifts": "The blank only adds HfO₂ to HfO₂, which should shift nothing, yet its vacuum step lies 0.26 ± 0.05 V from that of the stack with no layer, for an unknown cause. So the zero of these shifts is unsure by about that much, and those from the blank were mostly more negative than the measured ones.", "threshold_shift_of_all_cells_V": {"mean": -1.01, "standard_error": 0.082, "cells": 128, "mean_from_the_stack_with_no_layer": -0.745}, "r2SCAN": {"vacuum_step_hafnia_less_silica_eV": -0.305, "slab_gap_eV": 3.279, "highest_filled_state_shares": {"O": 0.74, "Si": 0.01, "Hf": 0.03, "Pb": 0.22, "Sr": 0.0}, "lowest_empty_state_shares": {"O": 0.36, "Si": 0.01, "Hf": 0.04, "Pb": 0.56, "Sr": 0.02}, "threshold_shift_V": -0.67, "largest_force_left_eV_per_angstrom": 0.051, "dopants": {"Pb": {"effective_coordination_number": 3.26, "oxygen_bond_angstrom": 2.307, "share_of_its_oxygens_on_Si": 0.35, "share_of_its_oxygens_on_Hf": 0.65}, "Sr": {"effective_coordination_number": 4.34, "oxygen_bond_angstrom": 2.519, "share_of_its_oxygens_on_Si": 0.33, "share_of_its_oxygens_on_Hf": 0.67}}, "Si_O_Si_bridges": 45, "oxygens_on_one_Si": 6, "O_O_bonds": 0}, "structure_from_the_learned_potentials": {"cell_angstrom": [10.5, 10.5, 29.0], "elements": "O O O O O O Si O Si Si Si O O O O O Si Si Si O O O O O O Si Si Si O O O Si O O O O Si O O O O Si O O O O Si Si O O Si Si O O Si O O O O O Si Si Si Si O O O Si O O O Si O O Hf O O Hf O Hf O O O Hf O Hf O O O O Hf O Hf Hf Hf Hf O O O O O O Hf O O O Hf O Hf O O O O Hf O O Hf Hf O O O Hf O O Hf O Hf O O O Hf Hf O O O Hf Hf O O O O Hf O O Pb O Pb O Pb O Sr O Pb O O Pb Pb O O Sr", "tags": "1011100110110100010100100110001000010111100100001000111100111110010101012111221222212211122121112112112221111211222212122112211221112212211122211111111111111111", "positions_angstrom": [[7.888, 2.498, 9.858], [5.072, 6.774, 6.328], [5.761, 6.276, 9.963], [8.252, 4.224, 11.712], [0.63, 8.443, 11.852], [7.881, 7.636, 5.991], [1.552, 8.604, 6.333], [5.6, 8.945, 10.186], [4.156, 6.037, 9.575], [4.148, 9.952, 6.166], [7.905, 9.607, 11.079], [3.535, 7.57, 9.76], [2.979, 3.093, 6.235], [3.02, 2.703, 11.748], [3.766, 5.393, 8.058], [9.77, 1.144, 8.422], [4.413, 2.364, 6.466], [4.026, 9.013, 10.456], [8.202, 1.289, 8.826], [3.7, 4.911, 10.632], [1.189, 4.68, 7.817], [5.832, 3.13, 6.158], [1.178, 0.703, 12.044], [2.469, 7.542, 7.198], [9.342, 5.638, 5.27], [0.936, 6.884, 11.424], [1.537, 2.322, 12.362], [9.357, 4.074, 5.716], [6.7, 7.83, 8.182], [0.802, 9.751, 7.197], [1.016, 6.624, 9.812], [0.252, 5.694, 8.678], [4.373, 0.968, 5.618], [9.897, 6.681, 7.677], [2.63, 5.498, 5.735], [7.915, 8.005, 10.548], [3.447, 0.871, 8.62], [7.474, 1.924, 12.561], [0.679, 9.857, 9.759], [5.681, 3.22, 11.089], [10.289, 5.848, 11.974], [7.42, 2.819, 6.438], [1.883, 1.278, 8.436], [4.681, 4.343, 13.153], [0.444, 3.66, 5.628], [4.423, 2.023, 8.055], [1.805, 4.212, 6.36], [0.62, 0.262, 8.436], [3.687, 8.856, 12.031], [3.784, 10.035, 7.758], [9.432, 7.019, 6.137], [6.34, 7.835, 6.605], [1.51, 2.546, 13.942], [9.84, 4.727, 9.632], [6.531, 7.7, 9.742], [2.277, 6.61, 12.297], [8.34, 2.939, 5.03], [7.462, 1.465, 7.372], [4.307, 6.975, 13.919], [3.577, 0.064, 10.079], [4.26, 3.794, 11.689], [9.814, 4.46, 11.228], [3.129, 7.773, 13.126], [3.541, 6.37, 6.783], [8.438, 3.956, 7.114], [7.738, 10.47, 9.674], [2.795, 9.296, 5.46], [7.273, 2.918, 11.313], [5.598, 9.187, 6.04], [9.333, 10.165, 11.68], [0.24, 7.899, 5.594], [0.387, 9.973, 11.323], [7.712, 3.167, 21.952], [6.36, 1.279, 20.012], [3.687, 6.834, 19.578], [5.997, 3.457, 18.729], [7.711, 10.168, 21.952], [3.873, 1.413, 22.449], [1.319, 9.016, 16.758], [1.207, 6.662, 23.544], [7.755, 1.415, 23.909], [10.239, 6.664, 22.15], [10.238, 3.164, 22.152], [5.117, 1.494, 18.325], [2.502, 4.913, 23.92], [1.208, 3.162, 23.544], [8.906, 1.364, 20.205], [3.706, 10.474, 18.107], [8.463, 2.784, 17.974], [7.755, 4.915, 23.907], [6.462, 3.162, 23.538], [4.132, 8.593, 20.386], [9.125, 4.914, 22.436], [2.607, 3.161, 19.741], [7.702, 9.353, 16.623], [7.641, 10.183, 19.673], [0.061, 1.413, 23.965], [1.925, 8.106, 19.267], [0.882, 0.057, 19.168], [5.315, 1.412, 23.97], [7.641, 5.575, 17.69], [8.125, 0.1, 15.084], [1.208, 10.162, 23.545], [0.061, 4.914, 23.966], [2.461, 6.666, 21.963], [3.419, 4.935, 20.225], [7.581, 3.037, 19.853], [7.999, 3.995, 15.154], [5.969, 6.754, 17.378], [10.238, 10.162, 22.153], [8.538, 4.822, 20.293], [3.567, 1.436, 20.278], [4.986, 10.163, 22.157], [6.462, 6.662, 23.538], [2.502, 1.416, 23.921], [5.314, 8.412, 23.97], [6.85, 3.681, 16.777], [9.125, 1.413, 22.437], [3.339, 2.76, 17.934], [2.46, 3.167, 21.961], [7.712, 6.667, 21.951], [7.97, 6.704, 19.721], [0.288, 1.57, 16.5], [2.503, 8.415, 23.918], [3.874, 8.412, 22.447], [9.85, 6.842, 18.742], [0.156, 8.692, 18.302], [5.315, 4.913, 23.969], [7.754, 8.414, 23.906], [9.363, 8.147, 16.415], [2.717, 9.997, 19.771], [10.148, 1.594, 18.391], [0.06, 8.412, 23.966], [4.986, 3.163, 22.157], [3.928, 6.975, 17.582], [6.462, 10.162, 23.539], [9.126, 8.413, 22.436], [8.792, 8.519, 20.361], [5.754, 6.446, 19.428], [7.228, 8.19, 18.404], [4.986, 6.662, 22.155], [3.873, 4.912, 22.448], [2.46, 10.169, 21.962], [0.756, 3.017, 19.206], [9.698, 5.84, 16.818], [5.686, 2.135, 16.466], [3.541, 5.064, 14.916], [6.523, 0.009, 17.884], [3.459, 8.891, 16.237], [6.503, 7.939, 15.819], [6.617, 5.946, 13.862], [2.208, 8.531, 14.192], [6.198, 0.478, 13.754], [6.946, 9.567, 12.346], [5.578, 5.182, 16.024], [9.218, 2.284, 14.406], [2.427, 1.68, 16.038], [0.314, 3.224, 11.658], [9.088, 10.183, 18.134], [0.082, 9.456, 14.746]]}, "structure_after_r2SCAN": {"cell_angstrom": [10.5, 10.5, 29.0], "elements": "O O O O O O Si O Si Si Si O O O O O Si Si Si O O O O O O Si Si Si O O O Si O O O O Si O O O O Si O O O O Si Si O O Si Si O O Si O O O O O Si Si Si Si O O O Si O O O Si O O Hf O O Hf O Hf O O O Hf O Hf O O O O Hf O Hf Hf Hf Hf O O O O O O Hf O O O Hf O Hf O O O O Hf O O Hf Hf O O O Hf O O Hf O Hf O O O Hf Hf O O O Hf Hf O O O O Hf O O Pb O Pb O Pb O Sr O Pb O O Pb Pb O O Sr", "tags": "1011100110110100010100100110001000010111100100001000111100111110010101012111221222212211122121112112112221111211222212122112211221112212211122211111111111111111", "positions_angstrom": [[7.828, 2.524, 9.792], [5.072, 6.774, 6.328], [5.72, 6.297, 9.978], [8.153, 4.254, 11.613], [0.494, 8.433, 11.802], [7.881, 7.636, 5.991], [1.552, 8.604, 6.333], [5.559, 8.96, 10.158], [4.119, 6.064, 9.568], [4.148, 9.952, 6.166], [7.841, 9.642, 11.083], [3.504, 7.595, 9.71], [2.979, 3.093, 6.235], [2.92, 2.695, 11.588], [3.766, 5.393, 8.058], [9.77, 1.144, 8.422], [4.413, 2.364, 6.466], [3.985, 9.025, 10.432], [8.202, 1.289, 8.826], [3.604, 4.957, 10.601], [1.189, 4.68, 7.817], [5.832, 3.13, 6.158], [1.11, 0.711, 12.035], [2.469, 7.542, 7.198], [9.342, 5.638, 5.27], [0.832, 6.883, 11.401], [1.453, 2.353, 12.264], [9.357, 4.074, 5.716], [6.7, 7.83, 8.182], [0.802, 9.751, 7.197], [0.99, 6.63, 9.796], [0.252, 5.694, 8.678], [4.373, 0.968, 5.618], [9.897, 6.681, 7.677], [2.63, 5.498, 5.735], [7.87, 8.034, 10.558], [3.447, 0.871, 8.62], [7.329, 1.958, 12.446], [0.663, 9.857, 9.753], [5.578, 3.277, 10.973], [10.2, 5.827, 11.927], [7.42, 2.819, 6.438], [1.883, 1.278, 8.436], [4.531, 4.328, 13.087], [0.444, 3.66, 5.628], [4.423, 2.023, 8.055], [1.805, 4.212, 6.36], [0.62, 0.262, 8.436], [3.598, 8.864, 11.986], [3.784, 10.035, 7.758], [9.432, 7.019, 6.137], [6.34, 7.835, 6.605], [1.457, 2.701, 13.812], [9.788, 4.74, 9.571], [6.499, 7.715, 9.744], [2.174, 6.617, 12.251], [8.34, 2.939, 5.03], [7.462, 1.465, 7.372], [4.142, 7.005, 13.874], [3.574, 0.088, 10.071], [4.149, 3.798, 11.617], [9.722, 4.454, 11.159], [2.986, 7.801, 13.077], [3.541, 6.37, 6.783], [8.438, 3.956, 7.114], [7.709, 10.479, 9.657], [2.795, 9.296, 5.46], [7.163, 2.964, 11.218], [5.598, 9.187, 6.04], [9.272, 10.212, 11.661], [0.24, 7.899, 5.594], [0.321, 9.98, 11.305], [7.471, 3.354, 21.709], [6.141, 1.46, 19.799], [3.467, 7.01, 19.366], [5.777, 3.627, 18.504], [7.471, 10.355, 21.71], [3.633, 1.6, 22.206], [1.116, 9.177, 16.582], [0.967, 6.849, 23.301], [7.515, 1.602, 23.666], [9.999, 6.851, 21.907], [9.998, 3.351, 21.909], [4.899, 1.655, 18.126], [2.262, 5.1, 23.677], [0.968, 3.349, 23.302], [8.686, 1.544, 19.973], [3.472, 10.648, 17.894], [8.245, 2.937, 17.739], [7.514, 5.101, 23.664], [6.222, 3.348, 23.296], [3.906, 8.783, 20.144], [8.885, 5.1, 22.194], [2.369, 3.345, 19.506], [7.474, 9.513, 16.427], [7.418, 10.358, 19.453], [-0.179, 1.599, 23.722], [1.691, 8.275, 19.071], [0.64, 0.22, 18.972], [5.075, 1.598, 23.727], [7.427, 5.741, 17.451], [7.897, 0.317, 14.935], [0.968, 10.348, 23.302], [-0.179, 5.1, 23.723], [2.221, 6.853, 21.72], [3.194, 5.107, 19.98], [7.365, 3.212, 19.622], [7.766, 4.11, 14.926], [5.746, 6.907, 17.161], [9.997, 10.349, 21.91], [8.314, 4.997, 20.048], [3.338, 1.621, 20.034], [4.746, 10.349, 21.914], [6.222, 6.848, 23.295], [2.262, 1.603, 23.678], [5.074, 8.598, 23.727], [6.64, 3.808, 16.568], [8.885, 1.6, 22.194], [3.115, 2.937, 17.7], [2.22, 3.354, 21.719], [7.472, 6.853, 21.709], [7.755, 6.874, 19.486], [0.088, 1.682, 16.289], [2.262, 8.602, 23.676], [3.634, 8.599, 22.204], [9.633, 6.995, 18.5], [-0.06, 8.856, 18.122], [5.075, 5.099, 23.727], [7.514, 8.601, 23.664], [9.144, 8.333, 16.194], [2.481, 10.18, 19.561], [9.928, 1.753, 18.171], [-0.18, 8.598, 23.724], [4.746, 3.349, 21.914], [3.695, 7.127, 17.365], [6.222, 10.348, 23.296], [8.885, 8.599, 22.194], [8.591, 8.699, 20.111], [5.535, 6.619, 19.203], [7.001, 8.354, 18.176], [4.746, 6.848, 21.912], [3.633, 5.099, 22.206], [2.22, 10.355, 21.72], [0.531, 3.194, 18.95], [9.479, 6.047, 16.551], [5.458, 2.28, 16.243], [3.334, 5.086, 14.839], [6.284, 0.168, 17.68], [3.275, 9.048, 16.07], [6.298, 8.093, 15.606], [6.416, 6.037, 13.716], [2.016, 8.58, 14.073], [5.997, 0.594, 13.647], [6.867, 9.614, 12.329], [5.363, 5.303, 15.853], [9.045, 2.415, 14.264], [2.264, 1.75, 15.878], [0.2, 3.193, 11.534], [8.856, 10.352, 17.908], [-0.084, 9.641, 14.598]]}, "run_times": ["melt and quench of 2 cells with the learned potential PET-MAD, 64 runs (160 atoms): 2,044 to 4,398 s each on 4 vCPUs (AMD EPYC, Intel Xeon).", "r²SCAN relaxation, 128 runs (160 atoms): 132 to 1,260 s each on 16 vCPUs (AMD EPYC, Intel Xeon).", "HSE06 single point, 4 runs (160 atoms): 402 to 963 s each on 16 vCPUs (AMD EPYC, Intel Xeon)."]}